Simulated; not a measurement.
{"formula": "Bi2Te2S", "space_group": "R3m", "property": "piezoelectric response", "method": {"name": "r²SCAN+rVV10, from the Berry phases and stresses of strained cells, the Born charges and the vibrations at Γ, at 0 K, with the response to a field in r²SCAN", "program": "dft", "known_error": "In our tests of r²SCAN on three crystals like wurtzite, d₃₃ was 2 to 20% from the measured one, and a soft crystal's coefficients, or those whose electrons' and atoms' parts largely cancel, can be much further off."}, "notes": ["The coefficients are the independent ones of one domain, in Voigt's notation, with x along a and y in the plane of a and b. e is for a held strain, and d for a free crystal. Both change sign in the inverted crystal.", "The remaining notes are on the crystal's structure and ground state.", "Without spin–orbit coupling, the gap in r²SCAN+rVV10 of a compound of Pb, Bi or Po can be far wider than the real one, as it is in PbTe and Bi₂Te₃.", "With spin–orbit coupling a gap in r²SCAN+rVV10 is usually too narrow, so it needn't be nearer the real one than the gap without."], "caution": "Some of these results are doubtful; see the notes after them.", "values": {"largest_longitudinal_e_C_per_m2": 1.01, "largest_longitudinal_d_pC_per_N": 34.1, "largest_shear_d_pC_per_N": 64.1, "size_of_hydrostatic_d_pC_per_N": 19.7, "largest_longitudinal_g_mV_m_per_N": 120, "largest_thickness_coupling_k2_percent": 8.1, "largest_shear_thickness_coupling_k2_percent": 4.9, "largest_clamped_film_e31f_C_per_m2": 1.16, "largest_harvesting_figure_GPa": 1.3, "e_C_per_m2": {"e15": -0.61, "e22": 0.51, "e31": -0.33, "e33": -0.72}, "d_pC_per_N": {"d15": -50.8, "d22": 19.6, "d31": 1.1, "d33": -21.9}, "elastic_constants_GPa": {"C11": 76.9, "C12": 24.3, "C13": 20.3, "C33": 34.9, "C44": 19.8, "C14": -10.2}}, "structure": {"cell": {"a": 4.272, "c": 30.088}, "sites": [["Bi", "3a", 0, 0, 0], ["Bi", "3a", 0, 0, 0.1934], ["Te", "3a", 0, 0, 0.3917], ["Te", "3a", 0, 0, 0.5951], ["S", "3a", 0, 0, 0.8171]], "relaxed_in": "r²SCAN+rVV10", "starting_structure": "a calculated one from the Alexandria database"}, "ground_state": {"method": "r²SCAN+rVV10", "program": "dft", "energy_above_hull_meV_per_atom": 51, "magnetic_order": "none"}, "notes_on_the_results": {"notes": ["The longitudinal e is largest in size along (x, y, z) = (0.00, −0.82, 0.58), at −1.01 C/m². Of that, −0.16 comes from the electrons with the atoms held, and −0.85 from the atoms' shifts, to which the vibration at 173 cm⁻¹ (87% S, by kinetic energy) gives −0.57.", "A plate's most nearly longitudinal thickness vibration has a coupling k² of up to 8.1%, with the plate's normal along c. Along it, the static permittivity with the cell held is 19.0, and the stiffness against stretching is 35 GPa. A shear thickness vibration's k² is up to 4.9%, with the normal along a. Its motion is along (x, y, z) = (0.00, 0.59, 0.81), with an e of 0.79 C/m² in size and a stiffness at zero field of 12.3 GPa. The static permittivity along that normal is 111.", "In a film that its substrate holds in the plane, the transverse coefficient e₃₁,f, which is the charge on its faces for a stretch in the plane, is up to 1.16 C/m² in size, with the film's normal along (x, y, z) = (0.00, −1.00, 0.03). With that normal, e₃₁,f is +1.16 C/m² for a stretch along (x, y, z) = (1.00, 0.00, 0.00), against +0.25 for one across that. Of the +1.16, +0.28 comes from the electrons with the atoms held, and +0.88 from the atoms' shifts, to which the vibration at 64 cm⁻¹ (61% Te and 34% Bi, by kinetic energy) gives +0.64. The harvesting figure e₃₁,f²/ε is up to 1.3 GPa, with the normal along (x, y, z) = (0.00, −1.00, 0.07), where the film's relative permittivity is 113.", "In size, the largest longitudinal d is 34.1 pC/N, along (x, y, z) = (0.00, −0.85, 0.53). The largest voltage coefficient g of a plate with electrodes on its faces, which is d over the free crystal's permittivity, both along its normal, is 120 mV m/N, along c. The largest shear coefficient of any cut is 64.1 pC/N in size, with the field along a, and the shear in a plane that contains the field. The hydrostatic coefficient, which is the polarisation that an equal pressure on all sides gives, is 19.7 pC/N in size. For a field along the polar axis, in whichever sense gives the larger result, the least of the three principal strain coefficients is −1.1 pC/N.", "Spin–orbit coupling closes the gap in r²SCAN+rVV10, so these values, which leave it out, may be far off.", "The remaining notes are on the crystal's structure and ground state.", "The crystal lies 51 meV per atom above another structure of this formula, a measured one (COD 9012420) in space group R-3m."]}, "run_times": {"this_property": ["r²SCAN+rVV10 finite-difference Γ-point phonons with their ground state (5 atoms, 169 k-points): 34 s on 16 vCPUs (AMD EPYC).", "r²SCAN DFPT permittivity and Born charges with their ground state (5 atoms, 169 k-points, 800-point k-mesh for the density and further k-points of its own for the field's response): 82 s on 16 vCPUs (AMD EPYC).", "r²SCAN+rVV10 single point with Berry-phase polarisation, 3 runs (5 atoms, 8×8×8 k-mesh): 65 s to 1.8 min each on 4 vCPUs (AMD EPYC), summing to 4.6 min.", "r²SCAN+rVV10 single point with Berry-phase polarisation, 2 runs (5 atoms, 8×8×8 k-mesh): 35 s each on 16 vCPUs (AMD EPYC).", "Together these used 68 vCPU-minutes."]}}